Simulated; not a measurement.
{"formula": "Ti2PdPtSn2", "space_group": "Pm", "property": "Mössbauer parameters", "of": {"nucleus": "119Sn"}, "method": {"name": "r²SCAN", "program": "dft", "known_error": "In our tests its isomer shifts missed 27 measured ones by 0.12 mm/s on average, and its splittings were typically a quarter off, and too large for tin(II)."}, "notes": ["The parameters are for atoms at rest. Velocities are for the γ ray of 23.87 keV. The splitting has the sign of eQVzz, for the excited level's tabulated quadrupole moment Q of −132 mb (Stone, IAEA, INDC(NDS)-0833, 2021). A site's number counts its element's sites in the structure's order.", "The isomer shift is against CaSnO₃ or SnO₂, from the density at the nucleus by a straight line that is fitted to the measured shifts of 27 sites. How well it ranks similar crystals hasn't been tested.", "Spin–orbit coupling is left out, which can move the gradients at and beside Pt and Sn. In our tests it moved some heavy elements' by next to nothing, and Bi's in Bi₂Se₃ by over half.", "Where the asymmetry is near 1, the signs and Vzz's axis say little.", "The remaining notes are on the crystal's structure and ground state.", "In an intermetallic compound, boride, carbide or silicide of a transition metal, the gap in r²SCAN can be too wide as well as too narrow."], "values": {"sites": {"Sn1": {"isomer_shift_mm_per_s": 1.51, "quadrupole_splitting_mm_per_s": -0.19, "Vzz_1e21_V_per_m2": 2.13, "asymmetry": 0.78, "Vzz_axis": "along b"}, "Sn2": {"isomer_shift_mm_per_s": 1.53, "quadrupole_splitting_mm_per_s": -0.11, "Vzz_1e21_V_per_m2": 1.35, "asymmetry": 0.34, "Vzz_axis": "towards a neighbouring Pt"}, "Sn3": {"isomer_shift_mm_per_s": 1.48, "quadrupole_splitting_mm_per_s": 0.14, "Vzz_1e21_V_per_m2": -1.66, "asymmetry": 0.11, "Vzz_axis": "along c (towards a neighbouring Pd)"}, "Sn4": {"isomer_shift_mm_per_s": 1.51, "quadrupole_splitting_mm_per_s": 0.2, "Vzz_1e21_V_per_m2": -2.24, "asymmetry": 0.81, "Vzz_axis": "at 34° to its shortest bond (to Pd)"}, "Sn5": {"isomer_shift_mm_per_s": 1.46, "quadrupole_splitting_mm_per_s": -0.05, "Vzz_1e21_V_per_m2": 0.57, "asymmetry": 0.18, "Vzz_axis": "at 42° to its shortest bond (to Pt)"}, "Sn6": {"isomer_shift_mm_per_s": 1.51, "quadrupole_splitting_mm_per_s": -0.21, "Vzz_1e21_V_per_m2": 2.27, "asymmetry": 0.86, "Vzz_axis": "at 88° to its shortest bond (to Pd)"}, "Sn7": {"isomer_shift_mm_per_s": 1.53, "quadrupole_splitting_mm_per_s": -0.17, "Vzz_1e21_V_per_m2": 1.95, "asymmetry": 0.46, "Vzz_axis": "towards a neighbouring Pt"}, "Sn8": {"isomer_shift_mm_per_s": 1.53, "quadrupole_splitting_mm_per_s": -0.12, "Vzz_1e21_V_per_m2": 1.47, "asymmetry": 0.32, "Vzz_axis": "towards a neighbouring Pt"}}, "mean_isomer_shift_mm_per_s": 1.5}, "structure": {"cell": {"a": 7.569, "b": 4.37, "c": 14.491, "beta": 100.01}, "sites": [["Ti", "1a", 0, 0, 0], ["Ti", "1a", 0.2484, 0, 0.75], ["Ti", "1a", 0.4976, 0, 0.4989], ["Ti", "1a", 0.7495, 0, 0.2496], ["Ti", "1b", 0.0032, 0.5, 0.5011], ["Ti", "1b", 0.2516, 0.5, 0.2509], ["Ti", "1b", 0.501, 0.5, 1.0001], ["Ti", "1b", 0.7529, 0.5, 0.7509], ["Pd", "1a", 0.0631, 0, 0.1878], ["Pd", "1a", 0.5629, 0, 0.6876], ["Pd", "1a", 0.8129, 0, 0.4376], ["Pd", "1b", 0.5629, 0.5, 0.1877], ["Pt", "1a", 0.3131, 0, 0.9378], ["Pt", "1b", 0.063, 0.5, 0.6878], ["Pt", "1b", 0.3127, 0.5, 0.4375], ["Pt", "1b", 0.8132, 0.5, 0.9379], ["Sn", "1a", 0.1218, 0, 0.374], ["Sn", "1a", 0.3757, 0, 0.1266], ["Sn", "1a", 0.6248, 0, 0.8738], ["Sn", "1a", 0.8719, 0, 0.6238], ["Sn", "1b", 0.1261, 0.5, 0.8756], ["Sn", "1b", 0.3791, 0.5, 0.6262], ["Sn", "1b", 0.6285, 0.5, 0.3749], ["Sn", "1b", 0.8763, 0.5, 0.1268]], "relaxed_in": "r²SCAN", "starting_structure": "a calculated one from the Open Quantum Materials Database"}, "ground_state": {"method": "r²SCAN", "program": "dft", "energy_above_hull_meV_per_atom": 1, "magnetic_order": "none"}, "notes_on_the_results": {"notes": ["By Löwdin's projections, Sn1's valence shell holds 1.43 s and 3.19 p electrons, of which the p orbital along the axis of Vzz holds 1.05 electrons, and the two across it 1.07 each on average; Sn4's valence shell holds 1.43 s and 3.20 p electrons, of which the p orbital along the axis of Vzz holds 1.08 electrons, and the two across it 1.06 each on average; Sn6's valence shell holds 1.43 s and 3.20 p electrons, of which the p orbital along the axis of Vzz holds 1.05 electrons, and the two across it 1.07 each on average. These counts move charge from anions to cations, so they compare only between sites with like neighbours, and to about 0.03 electron. In our tests an imbalance of under 0.2 electron followed the gradient poorly. In a few test crystals an s electron was worth about +3.6 mm/s of shift, and a p electron −0.4."]}, "run_times": {"this_property": ["r²SCAN single point with electric field gradients (24 atoms, 80 k-points): 37 s on 16 vCPUs (AMD EPYC).", "r²SCAN single point (24 atoms, 80 k-points): 60 s on 16 vCPUs (AMD EPYC).", "Together these used 26 vCPU-minutes."]}}